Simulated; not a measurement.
{"formula": "Zr3O3N2", "space_group": "Cm", "property": "point defect", "of": {"defect": "F on O's site", "site": ["O", "2a", 0.9018, 0, 0.5503]}, "method": {"name": "HSE06 supercell at one k-point, with the atoms held where r²SCAN left them after a search in PBEsol, and corrected for its size", "program": "VASP 6.6.1, with our DFT code for the band gap and the permittivities, and pydefect 0.10.1 for the correction"}, "notes": ["Only the nearest neighbours are listed, so longer bonds may be left out.", "The remaining notes are on the crystal's structure and ground state.", "The gap in r²SCAN is typically 20 to 30% too narrow, by our tests."], "caution": "Some of these results are doubtful; see the notes after them.", "structure": {"cell": {"a": 10.599, "b": 4.053, "c": 10.655, "beta": 90.39}, "sites": [["Zr", "2a", 0, 0, 0], ["Zr", "2a", 0.0025, 0, 0.3707], ["Zr", "2a", 0.0473, 0, 0.6823], ["Zr", "2a", 0.665, 0, 0.1903], ["Zr", "2a", 0.7147, 0, 0.4939], ["Zr", "2a", 0.7173, 0, 0.8711], ["O", "2a", 0.5504, 0, 0.0058], ["O", "2a", 0.6104, 0, 0.6866], ["O", "2a", 0.8093, 0, 0.046], ["O", "2a", 0.8124, 0, 0.3187], ["O", "2a", 0.8975, 0, 0.8155], ["O", "2a", 0.9018, 0, 0.5503], ["N", "2a", 0.0934, 0, 0.1785], ["N", "2a", 0.1531, 0, 0.8607], ["N", "2a", 0.1578, 0, 0.516], ["N", "2a", 0.5596, 0, 0.3595]], "relaxed_in": "r²SCAN", "starting_structure": "a calculated one from the Materials Project"}, "values": {"host_band_gap_eV": 3.88, "stable_charges": [1, 0], "transition_levels": [{"charges": "+1/0", "above_valence_band_eV": 3.84, "below_conduction_band_eV": 0.04, "kind": "shallow donor"}]}, "ground_state": {"method": "r²SCAN", "program": "our DFT code", "energy_above_hull_meV_per_atom": 3, "magnetic_order": "none"}, "notes_on_the_results": {"notes": ["Charges from +1 to −1 were calculated, in a supercell of 80 atoms whose images lie 10.6 Å apart. There, at one mean-value k-point, away from Γ, VASP relaxed twelve defect structures with PBEsol, and then, with r²SCAN, the best at each charge that the defect held. A relaxation stops, often at its first step in the second functional, once it is predicted to gain under 4 meV more in the first or 8 meV in the second, and that gain is counted. One that runs out of steps may have up to 50 meV left. The size correction (after Kumagai and Oba) uses a static permittivity of 13 to 25 by axis. Of three sites it is on the one that is lowest at a charge of +1, by 0.24 and 0.85 eV in PBEsol. Its other charges were started only there, and on another site its levels may differ. Of the six sites that O has, only three were calculated.", "VASP then ran HSE06 on two of the defect's structures and on the perfect cell, with the atoms held. Those are the states that were stable in r²SCAN or might become so, and the hybrid hasn't tested any other charge. The valence-band top is the perfect cell's highest level, moved by r²SCAN's step from its k-point to the true top, and the gap of 3.9 eV is HSE06's by our DFT code.", "As the Fermi level rises through the gap, the defect's charge goes from +1 to 0. (+1/0) is shallow: no deeper state of its electron was found, and a hydrogen-like model with a calculated band mass of 0.9 free-electron masses binds it by roughly 0.035 eV. No negative state was found to be stable in the gap.", "Counting from the valence-band top, the study from r²SCAN's energies, in the same gap, has (+1/0) shallow, about 0.035 eV from the conduction-band bottom by a hydrogen-like model.", "At a charge of +1, it has 3 Zr at 2.17 to 2.38 Å and 1 O at 2.61 Å, where O had 3 Zr at 2.07 to 2.20 Å and 1 O at 2.64 Å.", "In HSE06 some of the charge is in a band at a charge of 0, so that state is left out.", "At a charge of −1 the extra electrons spread widely from each of the search's usual starting structures that settled in PBEsol, whose conduction band lies too low. So four distorted starting structures were relaxed again at a k-point where that band lies 0.09 eV higher. None gave a settled structure with those electrons localised in the gap. A DX centre isn't ruled out.", "These further numbers aren't settled. A state at a charge of 0 isn't counted, since some of the charge is in a band. If it is counted, then by HSE06's own states, at +1 and 0, (+1/0) lies 0.03 eV inside the conduction band. The energy of so spread an electron depends on the cell. At its one k-point, the perfect crystal's lowest empty level lies 0.29 eV above the conduction-band bottom, and the electron gains up to 0.11 eV by exchange with itself.", "A shallow level's depth isn't the hybrid's own, since the model takes its mass and permittivity from the study in r²SCAN. HSE06 often makes so wide a gap too narrow, by a few tenths of an eV or, in the widest, by over 2 eV, so levels may lie further from one edge or both than is given, and one just inside the true gap may be missed."], "on_the_method": {"known_error": "Twenty donors' levels were 0.13 eV from measured ones on average, but the eight deeper than 0.1 eV were 0.3 off and the worst 1.2."}}, "run_times": {"this_property": ["Our DFT code, r²SCAN single point (16 atoms, 48 k-points): 8 s on 4 vCPUs (AMD EPYC).", "Our DFT code, HSE06 single point with band energies (16 atoms, 24 k-points, bands at 4 k-points): 72 s on 16 vCPUs (AMD EPYC).", "Our DFT code, r²SCAN single point with band energies (16 atoms, 98 k-points, bands at 4 k-points): 15 s on 4 vCPUs (AMD EPYC).", "Our DFT code, r²SCAN DFPT Γ-point phonons, permittivity and Born charges with their ground state (16 atoms, 48 k-points, further k-points of its own for the field's response): 48 s on 16 vCPUs (AMD EPYC).", "pydefect, finite-size charge corrections, 14 runs: 2 to 3 s each on 4 vCPUs (AMD EPYC), summing to 36 s.", "Its runs, timed or not, include those on the perfect crystal, and the semilocal search for the defect's structures."]}}